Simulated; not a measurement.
{"formula": "CaMg2CrN4", "space_group": "Pmn2_1", "property": "band gap", "method": {"name": "HSE06, without phonons or spin–orbit coupling, but for the values that name the coupling", "program": "dft", "known_error": "In our tests on eight compounds of Cr, Fe, Co or Ni without moments, HSE06's gap was always wider than the measured one, by 0.5 to 2.3 eV, about as much as it lay above plain r²SCAN's."}, "notes": ["Coordinates of k are in the reciprocal axes of the conventional cell."], "values": {"band_gap_eV": 2.87, "gap_type": "indirect", "valence_top_at": "zone-boundary point k = (0, 0.5, 0)", "conduction_bottom_at": "zone-boundary point k = (0.5, 0.5, 0.5)", "least_direct_gap_eV": 3.04, "least_direct_gap_at": "zone-boundary point k = (0.5, 0.5, 0.5)", "band_gap_with_spin_orbit_eV": 2.87}, "structure": {"cell": {"a": 7.018, "b": 5.681, "c": 5.235}, "sites": [["Ca", "2a", 0, 0.1529, 0], ["Mg", "4b", 0.2442, 0.3312, 0.4818], ["Cr", "2a", 0, 0.8096, 0.4691], ["N", "2a", 0, 0.1183, 0.5249], ["N", "2a", 0, 0.7686, 0.1426], ["N", "4b", 0.202, 0.6775, 0.5906]], "relaxed_in": "r²SCAN", "starting_structure": "a calculated one from the Alexandria database"}, "ground_state": {"method": "r²SCAN", "program": "dft", "energy_above_hull_meV_per_atom": 24, "band_gap_eV": 1.99, "magnetic_order": "none"}, "notes_on_the_results": {"notes": ["Spin–orbit coupling doesn't change the gap in r²SCAN on this structure, and so is taken not to change HSE06's."]}, "run_times": {"this_property": ["HSE06 single point with band energies (16 atoms, 54 k-points, bands at 8 k-points): 33 s on 16 vCPUs (AMD EPYC).", "r²SCAN+SOC single point with band energies (16 atoms, 48 k-points, with a search for the band edges over many further k-points): 44 s on 16 vCPUs (AMD EPYC).", "Together these used 21 vCPU-minutes.", "Of these, the runs added for a study of the band edges with spin–orbit coupling (methods run: r²SCAN+SOC) used 12 vCPU-minutes.", "A calculation may also rest on runs that weren't added for it."]}}